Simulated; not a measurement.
{"material": "β-AlIn₀.₂₅Ga₀.₇₅O₃/β-Al₀.₅In₀.₂₅Ga₁.₂₅O₃ on β-Ga₂O₃(−201)", "family": "junctions of β-Ga₂O₃'s alloys", "design": {"substrate": "beta-Ga2O3", "face": "-201", "first": "beta-AlIn0.25Ga0.75O3", "second": "beta-Al0.5In0.25Ga1.25O3"}, "junction": "β-AlIn₀.₂₅Ga₀.₇₅O₃/β-Al₀.₅In₀.₂₅Ga₁.₂₅O₃ on β-Ga₂O₃(−201)", "structure": "β-gallia", "substrate": "β-Ga₂O₃", "face": "(−201)", "method": {"program": "dft", "version": "0.2.0 for most permittivities and relaxations of superlattices", "settings": "PAW at 520 eV. Each layer is relaxed in r²SCAN as a strained bulk crystal. Its band edges are those of a dielectric-dependent hybrid, which is PBE0 with its share of exact exchange set once to the inverse of the layer's electronic permittivity in r²SCAN. r²SCAN adds the shifts from a finer k-mesh and from spin–orbit coupling. The potentials at the atoms of an r²SCAN superlattice line up the two layers, whose middles are held while the interfaces relax, and the barriers are the mean of its two interfaces'."}, "check_against_measurements": {"summary": "The barrier for electrons was compared with 10 measured junctions of β-(Al,Ga)₂O₃ on β-Ga₂O₃ (Bhuiyan et al., 2020, 2021 and 2023; Wakabayashi et al., 2018), each a valence offset from photoemission plus measured gaps, with up to 52% Al, which was rounded to eighths. Its mean error was 0.07 eV in a value and 0.12 eV in a change between two junctions, but nine of the ten come from one laboratory and are uncertain by 0.15 to 0.2 eV, and four are on (100), which isn't offered here since its calculated value depends by up to 0.2 eV on where the alloy's cell is cut. The barrier for holes, on which the type of alignment rests, failed its check, and the face's effect, alloys with In or more Al, other substrates and the gaps are unchecked.", "properties": {"barrier for electrons": {"bar": "met", "least_change_taken_as_resolved": "0.2 eV"}}, "failed": {"barrier for holes": "an error in a change of 0.133 eV, against a bar of 0.06 and 0.125 for predicting no change"}}, "warnings": "An alloy is one small ordered cell, the interfaces are undoped, and the atoms don't vibrate. Whether a layer could be grown, or would relax its strain, separate or take another structure, is untested.", "definitions": "The barrier for electrons is the second layer's conduction edge less the first's, and that for holes is the first's valence edge less the second's. Of the four methods, the last is the result, and the only one that the check against measurements speaks of. The substrate only sets the lattice in the plane. Strain is positive under tension, against a lattice that in an alloy is interpolated linearly between calculated ones.", "barriers_from_the_first_layer_into_the_second_eV": {"r²SCAN": {"electrons": -0.317, "holes": -0.068}, "HSE06": {"electrons": -0.293, "holes": -0.094}, "dielectric-dependent hybrid": {"electrons": -0.351, "holes": -0.212}, "that hybrid with spin–orbit coupling": {"electrons": -0.351, "holes": -0.212}}, "calculated_alignment": "straddling (type I)", "layers": [{"material": "β-AlIn₀.₂₅Ga₀.₇₅O₃", "is_an_ordered_model_of_an_alloy": true, "strains_along_the_cell_vectors_in_the_plane_percent": [0.11, 0.6], "principal_strains_in_the_plane_percent": [0.11, 0.6], "strain_along_the_growth_percent": -0.18, "mean_bonds_A": {"In–O": 2.132, "Al–O": 1.955, "Al–O in tetrahedra": 1.797, "Ga–O in tetrahedra": 1.841}, "electronic_permittivity_r2scan": 3.4, "share_of_exact_exchange": 0.294, "orbitals_of_the_edges_r2scan": {"valence": {"O 2p": 0.98, "Al 3p": 0.007}, "conduction": {"O 2s": 0.286, "O 2p": 0.09, "In 5s": 0.165, "Al 3s": 0.14, "Al 3p": 0.008, "Ga 4s": 0.296, "Ga 4p": 0.011}}, "gap_eV": {"r²SCAN": 3.452, "HSE06": 4.558, "dielectric-dependent hybrid": 5.746, "that hybrid with spin–orbit coupling": 5.746}, "structure_before_relaxing_A": {"symbols": ["O", "O", "O", "O", "O", "O", "O", "O", "O", "O", "O", "O", "In", "Al", "Al", "Al", "Al", "Ga", "Ga", "Ga"], "cell": [[14.736743, 0.0, 0.0], [0.0, 3.039, 0.0], [3.399113, 0.0, 4.64372]], "positions": [[3.287064, 0.0, 1.007687], [10.655436, 1.5195, 1.007687], [13.052986, 0.0, 1.021618], [5.684614, 1.5195, 1.021618], [8.21019, 0.0, 1.230586], [15.578561, 1.5195, 1.230586], [9.925667, 0.0, 3.413134], [2.557295, 1.5195, 3.413134], [5.082871, 0.0, 3.622101], [12.451243, 1.5195, 3.622101], [14.848792, 0.0, 3.636033], [7.480421, 1.5195, 3.636033], [5.030887, 0.0, 0.027862], [12.399259, 1.5195, 0.027862], [13.104969, 0.0, 4.615858], [5.736597, 1.5195, 4.615858], [14.719095, 0.0, 1.787832], [7.350723, 1.5195, 1.787832], [3.416761, 0.0, 2.855888], [10.785133, 1.5195, 2.855888]]}, "structure_after_relaxing_A": {"symbols": ["O", "O", "O", "O", "O", "O", "O", "O", "O", "O", "O", "O", "In", "Al", "Al", "Al", "Al", "Ga", "Ga", "Ga"], "cell": [[14.736743, 0.0, 0.0], [0.0, 3.039, 0.0], [3.457972, 0.0, 4.645334]], "positions": [[3.086415, -0.0, 1.039402], [10.767734, 1.5195, 0.932976], [13.088442, -0.0, 0.976015], [5.774013, 1.5195, 1.174379], [8.386043, 0.0, 1.196923], [15.463476, 1.5195, 1.257423], [10.16043, 0.0, 3.339848], [2.503892, 1.5195, 3.447463], [4.974859, -0.0, 3.753018], [12.619109, 1.5195, 3.677327], [14.897972, -0.0, 3.597919], [7.332486, 1.5195, 3.600368], [5.01572, -0.0, -0.014876], [12.409303, 1.5195, -0.00709], [13.279413, 0.0, 4.608712], [5.621607, 1.5195, 4.675388], [14.690687, -0.0, 1.784245], [7.488544, 1.5195, 1.744209], [3.359591, -0.0, 2.887664], [11.027418, 1.5195, 2.782024]]}}, {"material": "β-Al₀.₅In₀.₂₅Ga₁.₂₅O₃", "is_an_ordered_model_of_an_alloy": true, "strains_along_the_cell_vectors_in_the_plane_percent": [-0.81, -0.49], "principal_strains_in_the_plane_percent": [-0.81, -0.49], "strain_along_the_growth_percent": 0.56, "mean_bonds_A": {"In–O": 2.13, "Al–O": 1.953, "Ga–O": 1.993, "Ga–O in tetrahedra": 1.844}, "electronic_permittivity_r2scan": 3.59, "share_of_exact_exchange": 0.278, "orbitals_of_the_edges_r2scan": {"valence": {"O 2p": 0.983, "Ga 3d": 0.01}, "conduction": {"O 2s": 0.295, "O 2p": 0.065, "In 5s": 0.135, "Al 3s": 0.076, "Ga 4s": 0.415, "Ga 4p": 0.009}}, "gap_eV": {"r²SCAN": 3.067, "HSE06": 4.171, "dielectric-dependent hybrid": 5.182, "that hybrid with spin–orbit coupling": 5.183}, "structure_before_relaxing_A": {"symbols": ["O", "O", "O", "O", "O", "O", "O", "O", "O", "O", "O", "O", "In", "Al", "Ga", "Al", "Ga", "Ga", "Ga", "Ga"], "cell": [[14.736743, 0.0, 0.0], [0.0, 3.039, 0.0], [3.447411, 0.0, 4.710045]], "positions": [[3.297545, 0.0, 1.02208], [10.665917, 1.5195, 1.02208], [13.063611, 0.0, 1.03621], [5.695239, 1.5195, 1.03621], [8.222989, 0.0, 1.248162], [15.59136, 1.5195, 1.248162], [9.961166, 0.0, 3.461883], [2.592794, 1.5195, 3.461883], [5.120543, 0.0, 3.673835], [12.488915, 1.5195, 3.673835], [14.88661, 0.0, 3.687966], [7.518238, 1.5195, 3.687966], [5.031177, 0.0, 0.02826], [12.399549, 1.5195, 0.02826], [13.152977, 0.0, 4.681785], [5.784605, 1.5195, 4.681785], [14.73769, 0.0, 1.813368], [7.369318, 1.5195, 1.813368], [3.446465, 0.0, 2.896678], [10.814836, 1.5195, 2.896678]]}, "structure_after_relaxing_A": {"symbols": ["O", "O", "O", "O", "O", "O", "O", "O", "O", "O", "O", "O", "In", "Al", "Ga", "Al", "Ga", "Ga", "Ga", "Ga"], "cell": [[14.736743, 0.0, 0.0], [0.0, 3.039, 0.0], [3.454112, 0.0, 4.717903]], "positions": [[3.11031, 0.0, 1.056234], [10.776393, 1.5195, 0.9615], [13.049876, -0.0, 0.972454], [5.741629, 1.5195, 1.210007], [8.310127, 0.0, 1.256267], [15.54212, 1.5195, 1.235841], [10.129218, -0.0, 3.386073], [2.533009, 1.5195, 3.507521], [5.002428, 0.0, 3.795764], [12.593011, 1.5195, 3.669541], [14.956164, -0.0, 3.687212], [7.335273, 1.5195, 3.676792], [5.019824, -0.0, 0.00072], [12.425003, 1.5195, -0.020959], [13.24002, -0.0, 4.690929], [5.64737, 1.5195, 4.727805], [14.694509, -0.0, 1.818486], [7.435745, 1.5195, 1.824459], [3.382413, 0.0, 2.915677], [10.984115, 1.5195, 2.80671]]}}], "superlattice": {"thicknesses_A": {"β-Al₀.₅In₀.₂₅Ga₁.₂₅O₃": 14.2, "β-AlIn₀.₂₅Ga₀.₇₅O₃": 13.9}, "atoms_held": [1, 4, 7, 10, 13, 16, 19, 22, 25, 28, 31, 34, 37, 40, 43, 46, 49, 52, 55, 58, 61, 64, 67, 70, 73, 76, 79, 82, 85, 88, 91, 94, 97, 100, 103, 106, 109, 112, 115, 118], "structure_before_relaxing_A": {"symbols": ["O", "O", "O", "O", "O", "O", "O", "O", "O", "O", "O", "O", "O", "O", "O", "O", "O", "O", "O", "O", "O", "O", "O", "O", "O", "O", "O", "O", "O", "O", "O", "O", "O", "O", "O", "O", "In", "In", "In", "Al", "Al", "Al", "Ga", "Ga", "Ga", "Al", "Al", "Al", "Ga", "Ga", "Ga", "Ga", "Ga", "Ga", "Ga", "Ga", "Ga", "Ga", "Ga", "Ga", "O", "O", "O", "O", "O", "O", "O", "O", "O", "O", "O", "O", "O", "O", "O", "O", "O", "O", "O", "O", "O", "O", "O", "O", "O", "O", "O", "O", "O", "O", "O", "O", "O", "O", "O", "O", "In", "In", "In", "Al", "Al", "Al", "Al", "Al", "Al", "Al", "Al", "Al", "Al", "Al", "Al", "Ga", "Ga", "Ga", "Ga", "Ga", "Ga", "Ga", "Ga", "Ga"], "cell": [[14.736743, 0.0, 0.0], [0.0, 3.039, 0.0], [5.999509, 0.0, 28.089711]], "positions": [[3.11031, 0.0, 1.056234], [6.564422, 0.0, 5.774137], [10.018534, 0.0, 10.49204], [10.776393, 1.5195, 0.9615], [14.230505, 1.5195, 5.679403], [2.947874, 1.5195, 10.397306], [13.049876, 0.0, 0.972454], [1.767245, 0.0, 5.690357], [5.221357, 0.0, 10.40826], [5.741629, 1.5195, 1.210007], [9.195741, 1.5195, 5.92791], [12.649853, 1.5195, 10.645813], [8.310127, 0.0, 1.256267], [11.764239, 0.0, 5.97417], [15.218351, 0.0, 10.692073], [0.805377, 1.5195, 1.235841], [4.259489, 1.5195, 5.953744], [7.713601, 1.5195, 10.671647], [10.129218, 0.0, 3.386073], [13.58333, 0.0, 8.103976], [17.037442, 0.0, 12.821879], [2.533009, 1.5195, 3.507521], [5.987121, 1.5195, 8.225424], [9.441233, 1.5195, 12.943327], [5.002428, 0.0, 3.795764], [8.45654, 0.0, 8.513667], [11.910652, 0.0, 13.23157], [12.593011, 1.5195, 3.669541], [16.047123, 1.5195, 8.387444], [4.764492, 1.5195, 13.105347], [14.956164, 0.0, 3.687212], [3.673533, 0.0, 8.405115], [7.127645, 0.0, 13.123018], [7.335273, 1.5195, 3.676792], [10.789385, 1.5195, 8.394695], [14.243497, 1.5195, 13.112598], [5.019824, 0.0, 0.00072], [8.473936, 0.0, 4.718623], [11.928048, 0.0, 9.436526], [18.424512, 1.5195, 28.068752], [1.142372, 1.5195, 4.696944], [4.596484, 1.5195, 9.414847], [13.24002, 0.0, 4.690929], [16.694132, 0.0, 9.408832], [5.411501, 0.0, 14.126735], [5.64737, 1.5195, 4.727805], [9.101482, 1.5195, 9.445708], [12.555594, 1.5195, 14.163611], [14.694509, 0.0, 1.818486], [3.411878, 0.0, 6.536389], [6.86599, 0.0, 11.254292], [7.435745, 1.5195, 1.824459], [10.889857, 1.5195, 6.542362], [14.343969, 1.5195, 11.260265], [3.382413, 0.0, 2.915677], [6.836525, 0.0, 7.63358], [10.290637, 0.0, 12.351483], [10.984115, 1.5195, 2.80671], [14.438227, 1.5195, 7.524613], [3.155596, 1.5195, 12.242516], [13.448751, 0.0, 15.193111], [16.906723, 0.0, 19.838445], [5.627952, 0.0, 24.483779], [6.393327, 1.5195, 15.086685], [9.851299, 1.5195, 19.732019], [13.309271, 1.5195, 24.377353], [8.714035, 0.0, 15.129724], [12.172007, 0.0, 19.775058], [15.629979, 0.0, 24.420392], [16.136349, 1.5195, 15.328088], [4.857578, 1.5195, 19.973422], [8.31555, 1.5195, 24.618756], [4.011636, 0.0, 15.350632], [7.469608, 0.0, 19.995966], [10.92758, 0.0, 24.6413], [11.089069, 1.5195, 15.411132], [14.547041, 1.5195, 20.056466], [18.005013, 1.5195, 24.7018], [5.786023, 0.0, 17.493557], [9.243995, 0.0, 22.138891], [12.701967, 0.0, 26.784225], [12.866228, 1.5195, 17.601172], [16.3242, 1.5195, 22.246506], [19.782172, 1.5195, 26.89184], [15.337195, 0.0, 17.906727], [18.795167, 0.0, 22.552061], [7.516396, 0.0, 27.197395], [8.244702, 1.5195, 17.831036], [11.702674, 1.5195, 22.47637], [15.160646, 1.5195, 27.121704], [10.523565, 0.0, 17.751628], [13.981537, 0.0, 22.396962], [17.439509, 0.0, 27.042296], [17.694822, 1.5195, 17.754077], [6.416051, 1.5195, 22.399411], [9.874023, 1.5195, 27.044745], [15.378056, 0.0, 14.138833], [4.099285, 0.0, 18.784167], [7.557257, 0.0, 23.429501], [8.034896, 1.5195, 14.146619], [11.492868, 1.5195, 18.791953], [14.95084, 1.5195, 23.437287], [8.905006, 0.0, 18.762421], [12.362978, 0.0, 23.407755], [15.82095, 0.0, 28.053089], [15.983943, 1.5195, 18.829097], [19.441915, 1.5195, 23.474431], [2.163635, 1.5195, 0.030054], [10.31628, 0.0, 15.937954], [13.774252, 0.0, 20.583288], [17.232224, 0.0, 25.228622], [17.85088, 1.5195, 15.897918], [6.572109, 1.5195, 20.543252], [10.030081, 1.5195, 25.188586], [13.721927, 0.0, 17.041373], [17.179899, 0.0, 21.686707], [5.901128, 0.0, 26.332041], [6.653011, 1.5195, 16.935733], [10.110983, 1.5195, 21.581067], [13.568955, 1.5195, 26.226401]]}, "structure_after_relaxing_A": {"symbols": ["O", "O", "O", "O", "O", "O", "O", "O", "O", "O", "O", "O", "O", "O", "O", "O", "O", "O", "O", "O", "O", "O", "O", "O", "O", "O", "O", "O", "O", "O", "O", "O", "O", "O", "O", "O", "In", "In", "In", "Al", "Al", "Al", "Ga", "Ga", "Ga", "Al", "Al", "Al", "Ga", "Ga", "Ga", "Ga", "Ga", "Ga", "Ga", "Ga", "Ga", "Ga", "Ga", "Ga", "O", "O", "O", "O", "O", "O", "O", "O", "O", "O", "O", "O", "O", "O", "O", "O", "O", "O", "O", "O", "O", "O", "O", "O", "O", "O", "O", "O", "O", "O", "O", "O", "O", "O", "O", "O", "In", "In", "In", "Al", "Al", "Al", "Al", "Al", "Al", "Al", "Al", "Al", "Al", "Al", "Al", "Ga", "Ga", "Ga", "Ga", "Ga", "Ga", "Ga", "Ga", "Ga"], "cell": [[14.736743, 0.0, 0.0], [0.0, 3.039, 0.0], [5.999509, 0.0, 28.089711]], "positions": [[3.114427, 0.0, 1.06702], [6.564422, 0.0, 5.774137], [10.016276, 0.0, 10.481523], [10.729292, 1.5195, 0.940892], [14.230505, 1.5195, 5.679403], [2.948009, 1.5195, 10.396652], [13.008884, 0.0, 0.975823], [1.767245, 0.0, 5.690357], [5.222444, 0.0, 10.410013], [5.785036, 1.5195, 1.211405], [9.195741, 1.5195, 5.92791], [12.640859, 1.5195, 10.64308], [8.374041, 0.0, 1.228337], [11.764239, 0.0, 5.97417], [15.21496, 0.0, 10.688785], [0.786881, 1.5195, 1.237371], [4.259489, 1.5195, 5.953744], [7.712816, 1.5195, 10.666759], [10.135865, 0.0, 3.385351], [13.58333, 0.0, 8.103976], [17.04525, 0.0, 12.817181], [2.530918, 1.5195, 3.50929], [5.987121, 1.5195, 8.225424], [9.43748, 1.5195, 12.92178], [5.004171, 0.0, 3.796709], [8.45654, 0.0, 8.513667], [11.880302, 0.0, 13.237931], [12.590895, 1.5195, 3.661204], [16.047123, 1.5195, 8.387444], [4.784349, 1.5195, 13.096938], [14.951423, 0.0, 3.68489], [3.673533, 0.0, 8.405115], [7.149149, 0.0, 13.122577], [7.349943, 1.5195, 3.661242], [10.789385, 1.5195, 8.394695], [14.220267, 1.5195, 13.0979], [5.031358, 0.0, 0.019689], [8.473936, 0.0, 4.718623], [11.926358, 0.0, 9.42995], [18.370817, 1.5195, 28.071742], [1.142372, 1.5195, 4.696944], [4.597712, 1.5195, 9.415885], [13.236184, 0.0, 4.687296], [16.694132, 0.0, 9.408832], [5.442986, 0.0, 14.117166], [5.651095, 1.5195, 4.72468], [9.101482, 1.5195, 9.445708], [12.515286, 1.5195, 14.16861], [14.667415, 0.0, 1.816941], [3.411878, 0.0, 6.536389], [6.869335, 0.0, 11.256928], [7.490905, 1.5195, 1.802389], [10.889857, 1.5195, 6.542362], [14.336967, 1.5195, 11.24846], [3.381527, 0.0, 2.926672], [6.836525, 0.0, 7.63358], [10.277288, 0.0, 12.334707], [10.981412, 1.5195, 2.790381], [14.438227, 1.5195, 7.524613], [3.16975, 1.5195, 12.241542], [13.441028, 0.0, 15.181855], [16.906723, 0.0, 19.838445], [5.629439, 0.0, 24.494479], [6.440169, 1.5195, 15.107792], [9.851299, 1.5195, 19.732019], [13.308164, 1.5195, 24.378491], [8.751871, 0.0, 15.125472], [12.172007, 0.0, 19.775058], [15.62789, 0.0, 24.418522], [16.088844, 1.5195, 15.32818], [4.857578, 1.5195, 19.973422], [8.324009, 1.5195, 24.621319], [3.944075, 0.0, 15.376778], [7.469608, 0.0, 19.995966], [10.929859, 0.0, 24.643951], [11.10568, 1.5195, 15.410329], [14.547041, 1.5195, 20.056466], [18.004505, 1.5195, 24.707005], [5.779231, 0.0, 17.493283], [9.243995, 0.0, 22.138891], [12.689233, 0.0, 26.788945], [12.868971, 1.5195, 17.599914], [16.3242, 1.5195, 22.246506], [19.782653, 1.5195, 26.914268], [15.334746, 0.0, 17.907338], [18.795167, 0.0, 22.552061], [7.542775, 0.0, 27.190713], [8.247483, 1.5195, 17.838122], [11.702674, 1.5195, 22.47637], [15.136028, 1.5195, 27.132103], [10.528025, 0.0, 17.753352], [13.981537, 0.0, 22.396962], [17.414929, 0.0, 27.043344], [17.67981, 1.5195, 17.76935], [6.416051, 1.5195, 22.399411], [9.893631, 1.5195, 27.059446], [15.362433, 0.0, 14.120234], [4.099285, 0.0, 18.784167], [7.558851, 0.0, 23.436207], [8.085781, 1.5195, 14.144003], [11.492868, 1.5195, 18.791953], [14.949209, 1.5195, 23.436533], [8.908942, 0.0, 18.765563], [12.362978, 0.0, 23.407755], [15.787713, 0.0, 28.063436], [15.979736, 1.5195, 18.833043], [19.441915, 1.5195, 23.474431], [2.199955, 1.5195, 0.024358], [10.340111, 0.0, 15.938948], [13.774252, 0.0, 20.583288], [17.227174, 0.0, 25.226382], [17.792777, 1.5195, 15.919125], [6.572109, 1.5195, 20.543252], [10.036512, 1.5195, 25.200329], [13.723075, 0.0, 17.029801], [17.179899, 0.0, 21.686707], [5.910825, 0.0, 26.349414], [6.655747, 1.5195, 16.95168], [10.110983, 1.5195, 21.581067], [13.551359, 1.5195, 26.228609]]}}, "run_times": ["r²SCAN relaxation of a strained layer in the DFT code, 2 runs (20 atoms): 26 to 40 s each on 16 vCPUs (AMD EPYC).", "r²SCAN bands and permittivity of a strained layer in the DFT code, 2 runs (20 atoms): 39 to 62 s each on 16 vCPUs (AMD EPYC).", "r²SCAN, HSE06, dielectric-dependent hybrid and spin–orbit levels of a strained layer in the DFT code, 2 runs (20 atoms): 37 to 39 s each on 16 vCPUs (AMD EPYC).", "r²SCAN relaxation of the superlattice (120 atoms): 57 s on 16 vCPUs (AMD EPYC)."]}